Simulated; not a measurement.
{"formula": "TaNb5Mo4", "space_group": "P4/mmm", "property": "Bader charges", "method": {"name": "r²SCAN, with Bader's analysis of the density", "program": "our DFT code", "known_error": "In our tests on over 100 crystals, our DFT code's and VASP's mean charges of an element differed by 0.01 e in the median, and by about 0.3 e at most, in perchlorates, where our DFT code's match a calculation with all the electrons."}, "notes": ["Sites are numbered by element in the order of the structure's list, and are given only where an element's atoms differ by 0.05 e or more.", "A Bader charge is not an oxidation state: in a salt it's usually smaller, and in an alloy it also counts how the atoms share the space.", "Our own script averages the atoms' charges, and gives any maximum of the density on a bond between two like atoms of a non-metal or metalloid to those atoms.", "Electrons between the atoms, as in an electride, count as an atom's unless the density has a maximum there.", "The values leave out spin–orbit coupling."], "values": {"mean_charges_e": {"Ta": -0.07, "Nb": 0.48, "Mo": -0.58}, "charges_of_unlike_sites_e": {"Nb1": 0.58, "Nb2": 0.33, "Nb3": 0.57}, "mean_basin_volumes_Å3": {"Ta": 18.5, "Nb": 15.5, "Mo": 18.3}}, "structure": {"cell": {"a": 3.231, "c": 16.216}, "sites": [["Ta", "1a", 0, 0, 0], ["Nb", "1d", 0.5, 0.5, 0.5], ["Nb", "2h", 0.5, 0.5, 0.1061], ["Nb", "2h", 0.5, 0.5, 0.3028], ["Mo", "2g", 0, 0, 0.2022], ["Mo", "2g", 0, 0, 0.401]], "relaxed_in": "r²SCAN", "starting_structure": "a calculated one from the Alexandria database"}, "ground_state": {"method": "r²SCAN", "program": "our DFT code", "energy_above_hull_meV_per_atom": 23, "magnetic_order": "none"}, "run_times": {"this_property": ["Our DFT code, r²SCAN single point with Bader charges (10 atoms, 484 k-points): 35 s on 4 vCPUs (AMD EPYC)."]}}